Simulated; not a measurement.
{"formula": "C12H12BrIO2", "space_group": "P-1", "property": "band gap", "method": {"name": "HSE06, without phonons or spin–orbit coupling, but for the values that name the coupling", "program": "dft", "known_error": "In our tests on crystals of molecules or rare-gas atoms, HSE06's gap was 2 to 4.6 eV narrower than our G₀W₀'s and 3.8 narrower than one measured band gap, though 0.3 above one edge of absorption."}, "notes": ["HSE06's band edges were sought on its k-mesh, at points where the ground state's bands lie at or near their edges, and where its own levels pointed to a narrower gap. So a place that symmetry doesn't fix is usually taken from those bands, and is only rough.", "The change that spin–orbit coupling makes to the gap is from HSE06 made self-consistent with it.", "Coordinates of k are in the reciprocal axes of the conventional cell."], "structure": {"cell": {"a": 7.779, "b": 8.811, "c": 10.703, "alpha": 104.25, "beta": 109.77, "gamma": 101.25}, "sites": [["C", "2i", 0.0063, 0.2395, 0.1877], ["C", "2i", 0.0181, 0.3095, 0.4288], ["C", "2i", 0.0412, 0.325, 0.6605], ["C", "2i", 0.0471, 0.8466, 0.3475], ["C", "2i", 0.0901, 0.2083, 0.0925], ["C", "2i", 0.1174, 0.2892, 0.3325], ["C", "2i", 0.2016, 0.4287, 0.8014], ["C", "2i", 0.2082, 0.8865, 0.3027], ["C", "2i", 0.2485, 0.9429, 0.4557], ["C", "2i", 0.2859, 0.2291, 0.1439], ["C", "2i", 0.3149, 0.3142, 0.3818], ["C", "2i", 0.4012, 0.2854, 0.2876], ["H", "2i", 0.0046, 0.167, 0.9801], ["H", "2i", 0.0559, 0.0862, 0.6782], ["H", "2i", 0.0696, 0.6154, 0.3688], ["H", "2i", 0.1465, 0.7781, 0.8495], ["H", "2i", 0.1467, 0.443, 0.8836], ["H", "2i", 0.2109, 0.9772, 0.2508], ["H", "2i", 0.2615, 0.5498, 0.799], ["H", "2i", 0.2831, 0.0735, 0.5086], ["H", "2i", 0.3146, 0.3708, 0.8277], ["H", "2i", 0.3212, 0.878, 0.5197], ["H", "2i", 0.4014, 0.3544, 0.4942], ["H", "2i", 0.446, 0.6968, 0.6751], ["O", "2i", 0.1263, 0.3125, 0.5571], ["O", "2i", 0.1443, 0.6811, 0.6066], ["I", "2i", 0.3194, 0.7043, 0.215], ["Br", "2i", 0.397, 0.1717, 0.0134]], "relaxed_in": "r²SCAN+rVV10", "starting_structure": "a measured one from the Crystallography Open Database"}, "values": {"band_gap_eV": 4.42, "gap_type": "indirect", "valence_top_at": "near k = (0.11, 0.54, −0.34)", "conduction_bottom_at": "near k = (0.17, 0.17, −0.44)", "least_direct_gap_eV": 4.46, "least_direct_gap_at": "zone-boundary point k = (0, 0.5, −0.5)", "band_gap_with_spin_orbit_eV": 4.28, "gap_type_with_spin_orbit": "indirect, but nearly direct", "least_direct_gap_with_spin_orbit_eV": 4.3}, "ground_state": {"method": "r²SCAN+rVV10", "program": "dft", "energy_above_hull_meV_per_atom": 215, "band_gap_eV": 3.62, "band_gap_with_spin_orbit_eV": 3.49, "magnetic_order": "none"}, "run_times": {"this_property": ["HSE06 single point with band energies (56 atoms, 12 k-points, bands at 10 k-points): 60 s on 32 vCPUs (Intel Xeon).", "HSE06 single point with band energies (56 atoms, 8 k-points, bands at 2 k-points): 40 s on 16 vCPUs (Intel Xeon).", "HSE06+SOC single point with band energies (56 atoms, 8 k-points, bands at 2 k-points): 3.4 min on 32 vCPUs (Intel Xeon).", "Together these used 2.5 vCPU-hours."]}}